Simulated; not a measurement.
{"title": "Selective deposition: binding and first reactions of EtOH [ethanol] on TiN(111), with a full layer of O in the places of the next N, and H on one O in three", "notation": "A star marks what is bound to the surface.", "series": [{"series": "Selective deposition: EtOH [ethanol] on each surface", "what_changes": "the surface"}, {"series": "Selective deposition: each inhibitor on TiN(111), with a full layer of O in the places of the next N, and H on one O in three", "what_changes": "the inhibitor"}], "method": {"slab": "The slab was cut from the bulk crystal, with 7 atomic layers, of which 4 are Ti. The lowest 3 are held at the bulk's places. A held layer of O covers its back. For this record DFT relaxed all but the 48 held atoms of the slab's 112 (Ti₄₈N₃₆H₄O₂₄), in a periodic cell of 10.35 by 10.35 Å at 120° (0.93 nm²) that is 30 Å high.", "dft": "Plane-wave PAW DFT, with a cutoff of 540 eV (around which the plane waves fade out), a 3×3 mesh of k-points shifted from Γ by 0.5 and 0.5 of a step, Gaussian smearing of 0.2 eV and a dipole correction. Each gas is one molecule in a box, at the same cutoff. Structures were converged on r²SCAN+rVV10's own forces, to 0.03 eV/Å unless a doubt says otherwise, by our optimiser, in which a learned potential only chooses the next point. Each energy is then a single point with a search for lower electronic states, magnetic ones included. The values in optB88-vdW, rev-vdW-DF2 and RPBE are such single points on r²SCAN+rVV10's structures, and not those methods' own minima or saddles. RPBE has no dispersion term, so can put a state that dispersion binds, as it does a large adsorbed molecule, far too high.", "search_for_poses": "Poses of the whole molecule were proposed by the learned potential PET-MAD-S 1.6.0 and another learned potential, from 240 starts and by brief heating. DFT relaxed 6 of the lowest. The bound state is the lowest that stayed whole, of those and of the reactions' own starts, and a lower one may exist.", "search_for_reactions": "The sorts of reaction were chosen by rule, from the molecule's groups and the face's sites. Each was searched with the potential PET-MAD (PET-MAD-S 1.6, learned from r²SCAN without spin), with D3(BJ) added, from many docked starts at a few sites of each kind and from the lowest poses, by climbing from half-made bonds and by driving them. DFT followed the likeliest paths of the likeliest sorts, going by their tops and by how firmly their products are held. A product is its own path's, and a lower one may lie at another site. A saddle has a negative curvature in DFT, and was followed down on both sides. No barrier was searched for between the gas, the bound state and a path's own start. A lower path, or another reaction altogether, may exist.", "warnings": "The optimiser's points go through the program's interface for dynamics, which can warn of a trajectory's energy whenever the search jumps to an unrelated structure. A real change of electronic state at a given structure shows against its single point, and is then listed as a doubt.", "states": "All of these are r²SCAN+rVV10's, unless a key names another method. An atom's number is its place in the cell, and a bonded neighbour is any atom within about 1.3 times the sum of the covalent radii, which at a saddle can be a mere contact. Energies count from the surface before the step, with any arriving gas far away. An imaginary wavenumber is from DFT's curvature along a direction that the optimiser's model gave, so its size is a lower limit. Where a molecule has no bound empty level, its LUMO is a state of its box. The dipole is the whole cell's, and is positive where its positive end is on top. Lists of vibrations hold the other atoms still, and so can give a smaller imaginary one. Positions are those of the molecule and the atoms that hold it, with the vacuum along +z."}, "known_errors": ["This method's transition states missed our check against measurements: r²SCAN+rVV10 put 18 of 19, mostly of small molecules on silicon and metals, lower against the gas than experiments do, and was off by 0.38 eV on average (76% of their mean size, or 3.7 decades in a rate at 250 °C), and rev-vdW-DF2 by 0.30 eV (59%). A second check judged r²SCAN+rVV10's mean errors by pass marks that we fixed beforehand. Its measurements are mostly of small molecules, and its desorptions mostly of weakly bound ones, near 200 K. The 55 free-energy barriers to desorption from metals were 22% off, mostly too high, which passes, but is no better than guessing one value for all (rev-vdW-DF2 was 30% off, mostly too low, and misses). Without Au and Ag r²SCAN+rVV10's error is 32%, which would miss. The 31 on bare oxides and graphite were 18% off, which passes (rev-vdW-DF2 was 29% off, and misses). The 20 prefactors of desorption were 1.5 decades off, mostly too high, which only just passes, but is no better than guessing one value for all. The 16 free-energy barriers to a first reaction on metals were 26% off, mostly too low, which misses (rev-vdW-DF2 was 26% off, mostly too low, and misses). The 14 free-energy barriers to a layer's decomposition on metals were 51% off, mostly too high, which misses, and is no better than guessing one value for all (rev-vdW-DF2 was 50% off, and misses). The worst was four times too high, in a perfect layer that left its fragments no free site, and 3 more layers gave no value. The 10 chances that a precursor reacts at a collision were 4.2 decades off, too high in 8, which misses, and is no better than guessing one value for all (rev-vdW-DF2 was 4.0 decades off, too high in 8, and misses). About half of those references are our estimates from the dose that saturates a face, whereas the calculation is for its best site. The 12 chances that H₂ or CH₄ reacts at a collision with a metal were 1.6 decades off, too high in 12, which passes (rev-vdW-DF2 was 1.0 decades off, too high in 10, and passes). The 43 full layers' densities were 27% off, which misses. On metals the outcome was right for 42 of 43 molecules that react on heating, and 18 of 27 that leave whole, which misses. Another 5 of its slowest cases hadn't ended. No rate was checked for a precursor of Mo, Ru or Hf, on a native oxide, or for any precursor on a layer.", "In r²SCAN+rVV10, 39 bound states moved by 0.02 eV on average (1% of the binding), and by 0.2 eV at most. The tops of 34 fastest reactions moved by 0.11 eV (11% of the barrier): four were lower by 0.1 to 0.5 eV, and three were higher, the worst by 0.8 and 1.2 eV. Once a slower reaction's top fell by 0.5 eV, which made it the fastest. Both searches share their potentials and their rules for sites, so they can miss the same path.", "Outside the rates, energies are electronic ones, extrapolated to no smearing, with no zero-point, thermal or entropy terms and no spin–orbit coupling. They hold for this slab and coverage, and the slab's size wasn't varied for this case.", "The face is one ideal slab, without steps, defects or impurities other than any that its description names, and it carries one such molecule in each cell.", "These are calculated steps on ideal slabs, and no forecast of whether or where a film grows, even where the methods agree. A rule that we built on such steps called 22 of 50 published cases of selective deposition rightly (44%), where always saying “no selectivity” gets 25.", "Our oxidised TiN ends in a closed, ordered layer, in which each O is bonded to three Ti, with no terminal OH or open Ti. In r²SCAN+rVV10 at 250 °C, eight inhibitors reacted 3 to 26 decades more slowly on it than on our amorphous TiO₂, so a real, disordered oxide on TiN may be far more reactive."], "doubts": ["The full, ordered layer is an idealised ending."], "binding": {"value": {"quantity": "adsorption energy, which is negative where it binds. With its sign turned it's the barrier to desorption, if none lies in the way of adsorption", "eV": {"r²SCAN+rVV10": -0.79, "optB88-vdW": -0.83, "rev-vdW-DF2": -0.74, "RPBE": -0.16}, "agreement": "The slab's 3 methods with dispersion agree on the sign, and span 0.09 eV, or 11% of r²SCAN+rVV10's value. RPBE, without dispersion, has the same sign as r²SCAN+rVV10."}, "relaxed_poses_above_the_lowest_in_r²SCAN+rVV10_eV": "0.00, 0.00, 0.01, 0.01, 0.03, 0.04. These are the relaxations' own energies, before any search for a lower magnetic state.", "held_by": "1 hydrogen bond between its O and the face's H and 1 hydrogen bond between its H and the face's O", "shortest_distances_Å": {"its O to the face's H": 1.63, "its H to the face's O": 1.89}, "states": {"the surface alone": {"bonded_neighbours_Å": {"H86": "O85 0.96", "O99": "Ti83 1.97, Ti73 1.97, Ti74 1.97"}, "bader_charges_e": {"H86": 0.61, "O99": -1.23}, "work_function_eV": 3.53, "dipole_e_Å": 1.23}, "the free molecule": {"bonded_neighbours_Å": {"O115": "H121 0.96, C114 1.43", "H121": "O115 0.96"}, "bader_charges_e": {"O115": -1.11, "H121": 0.56}, "homo_lumo_gap_eV": {"r²SCAN+rVV10": 6.35}}, "the bound molecule": {"bonded_neighbours_Å": {"H86": "O85 1.01", "O99": "Ti83 1.99, Ti74 1.99, Ti73 2.01", "O115": "H121 0.98, C114 1.44", "H121": "O115 0.98"}, "bader_charges_e": {"H86": 0.65, "O99": -1.26, "O115": -1.15, "H121": 0.61, "sum over the atoms from the gas": 0.03}, "work_function_eV": 3.54, "dipole_e_Å": 1.22}}, "vibrations": {"method": "r²SCAN+rVV10, harmonic, with imaginary wavenumbers written as negative", "moving_atoms": "C2H7O2", "zero_point_energy_less_the_reactants_eV": 0.05, "wavenumbers_per_cm": [3521, 3101, 3098, 3041, 3017, 2994, 2860, 1507, 1491, 1484, 1444, 1393, 1343, 1305, 1170, 1109, 1082, 1005, 983, 882, 814, 659, 484, 429, 409, 400, 282, 199, 128, 111, 69, 46, 36]}, "positions_Å": "Ti73 5.97 7.46 14.22; Ti74 6.08 10.39 14.24; Ti83 3.50 9.03 14.25; O85 7.76 7.47 15.36; H86 7.50 7.60 16.32; O99 5.18 8.96 15.30; C113 6.76 5.91 18.49; C114 5.84 7.08 18.23; O115 6.58 8.11 17.56; H116 7.63 6.23 19.06; H117 7.10 5.47 17.55; H118 6.24 5.14 19.06; H119 5.00 6.76 17.60; H120 5.44 7.48 19.17; H121 5.96 8.60 16.98"}, "reactions": [{"sort": "condensation of its O–H with the face's O–H group", "equation": "OH* + EtOH → OEt* + H₂O", "reacting_bonds": {"where_the_path's_search_began": "in place of an OH bonded to three Ti, with the molecule's hydrogen going straight to the OH", "bonds_to_form": ["H121–O93", "Ti82–O115"], "bonds_to_break": ["O115–H121"], "bonds_free_to_break_or_stay": ["Ti79–O93", "Ti82–O93", "Ti83–O93"]}, "outcome": "One saddle was found on the path.", "values": [{"quantity": "barrier, from the bound molecule to the highest saddle", "eV": {"r²SCAN+rVV10": 2.32, "optB88-vdW": 2.37, "rev-vdW-DF2": 2.35, "RPBE": 2.56}, "agreement": "The slab's 3 methods with dispersion span 0.05 eV, or 2% of r²SCAN+rVV10's value."}, {"quantity": "energy of the highest saddle, from the reactants apart", "eV": {"r²SCAN+rVV10": 1.53, "optB88-vdW": 1.53, "rev-vdW-DF2": 1.61, "RPBE": 2.39}, "agreement": "The slab's 3 methods with dispersion agree on the sign, and span 0.08 eV, or 5% of r²SCAN+rVV10's value. RPBE, without dispersion, has the same sign as r²SCAN+rVV10."}, {"quantity": "reaction energy with all the products on the surface, from the reactants apart", "eV": {"r²SCAN+rVV10": -0.96, "optB88-vdW": -1.01, "rev-vdW-DF2": -0.9, "RPBE": -0.06}, "agreement": "The slab's 3 methods with dispersion agree on the sign, and span 0.11 eV, or 11% of r²SCAN+rVV10's value. RPBE, without dispersion, has the same sign as r²SCAN+rVV10."}, {"quantity": "reaction energy with the by-product in the gas, from the reactants apart", "eV": {"r²SCAN+rVV10": -0.29, "optB88-vdW": -0.37, "rev-vdW-DF2": -0.3, "RPBE": 0.13}, "agreement": "The slab's 3 methods with dispersion agree on the sign, and span 0.08 eV, or 28% of r²SCAN+rVV10's value. RPBE, without dispersion, has the opposite sign to r²SCAN+rVV10."}, {"quantity": "desorption energy of the by-product, which includes the surface's relaxation afterwards, with no barrier searched for", "eV": {"r²SCAN+rVV10": 0.67, "optB88-vdW": 0.63, "rev-vdW-DF2": 0.6, "RPBE": 0.2}, "agreement": "The slab's 3 methods with dispersion agree on the sign, and span 0.07 eV, or 10% of r²SCAN+rVV10's value. RPBE, without dispersion, has the same sign as r²SCAN+rVV10."}], "notes": ["Where two minima follow each other on the path, the saddle between them wasn't located. They can differ in conformation or in bonding."], "states": [{"state": "the path's start", "is": "a minimum", "energy_eV": -0.78, "lengths_Å": {"H121–O93": 3.82, "Ti82–O115": 4.02, "O115–H121": 0.98, "Ti79–O93": 2.13, "Ti82–O93": 2.14, "Ti83–O93": 2.13}, "bonded_neighbours_Å": {"Ti79": "O91 1.97, O90 1.97, O93 2.13, N64 2.03, N67 2.12, N66 2.12", "Ti82": "O98 1.97, O92 1.99, O93 2.14, N69 2.03, N66 2.11, N70 2.12", "Ti83": "O95 1.97, O99 1.97, O93 2.13, N71 2.03, N70 2.12, N67 2.12", "O93": "H94 0.96, Ti83 2.13, Ti79 2.13, Ti82 2.14", "O115": "H121 0.98, C114 1.44", "H121": "O115 0.98"}, "bader_charges_e": {"Ti79": 1.99, "Ti82": 1.98, "Ti83": 2.0, "O93": -1.31, "O115": -1.15, "H121": 0.61, "sum over the atoms from the gas": 0.03}, "work_function_eV": 3.5, "dipole_e_Å": 1.24}, {"state": "intermediate 1", "is": "a minimum", "energy_eV": -0.75, "lengths_Å": {"H121–O93": 2.63, "Ti82–O115": 4.02, "O115–H121": 0.98, "Ti79–O93": 2.12, "Ti82–O93": 2.11, "Ti83–O93": 2.1}}, {"state": "the saddle", "is": "a saddle", "energy_eV": 1.53, "lengths_Å": {"H121–O93": 1.15, "Ti82–O115": 2.03, "O115–H121": 1.16, "Ti79–O93": 3.14, "Ti82–O93": 3.34, "Ti83–O93": 2.05}, "angles_deg": {"O115–H121–O93": 159, "Ti79–O93–H121": 74, "Ti82–O93–H121": 47, "Ti83–O93–H121": 112, "H121–O115–Ti82": 112, "O93–Ti82–O115": 42}, "imaginary_wavenumber_per_cm": 124, "bonded_neighbours_Å": {"Ti79": "O90 1.96, O91 1.96, N64 2.03, N67 2.13, N66 2.13", "Ti82": "O98 1.97, O92 2.00, O115 2.03, N66 2.17, N69 2.18, N70 2.20", "Ti83": "O99 1.97, O95 2.02, O93 2.05, N67 2.16, N71 2.16, N70 2.19", "O93": "H94 0.96, H121 1.15, Ti83 2.05", "O115": "H121 1.16, C114 1.42, Ti82 2.03", "H121": "O93 1.15, O115 1.16"}, "bader_charges_e": {"Ti79": 1.86, "Ti82": 1.89, "Ti83": 1.9, "O93": -1.24, "O115": -1.21, "H121": 0.65}, "work_function_eV": 3.44, "dipole_e_Å": 1.27}, {"state": "intermediate 2", "is": "a minimum", "energy_eV": -0.97, "lengths_Å": {"H121–O93": 0.97, "Ti82–O115": 2.13, "O115–H121": 3.67, "Ti79–O93": 5.82, "Ti82–O93": 5.8, "Ti83–O93": 3.77}, "bonded_neighbours_Å": {"Ti79": "O90 1.97, O91 1.97, O115 2.13, N64 2.05, N67 2.12, N66 2.12", "Ti82": "O92 1.98, O98 1.98, O115 2.13, N69 2.04, N66 2.11, N70 2.11", "Ti83": "O95 1.99, O99 2.00, O115 2.14, N71 2.05, N67 2.10, N70 2.11", "O93": "H94 0.97, H121 0.97", "O115": "C114 1.46, Ti82 2.13, Ti79 2.13, Ti83 2.14", "H121": "O93 0.97"}, "bader_charges_e": {"Ti79": 1.99, "Ti82": 1.98, "Ti83": 1.97, "O93": -1.18, "O115": -1.26, "H121": 0.6}, "work_function_eV": 3.87, "dipole_e_Å": 1.05, "other_bonds_since_the_reactants": "Ti79–O115 and Ti83–O115 formed"}, {"state": "the path's end", "is": "a minimum", "energy_eV": -0.96, "lengths_Å": {"H121–O93": 0.97, "Ti82–O115": 2.13, "O115–H121": 3.76, "Ti79–O93": 5.81, "Ti82–O93": 5.86, "Ti83–O93": 3.8}, "bonded_neighbours_Å": {"Ti79": "O90 1.97, O91 1.97, O115 2.13, N64 2.05, N66 2.11, N67 2.12", "Ti82": "O92 1.97, O98 1.97, O115 2.13, N69 2.05, N66 2.12, N70 2.12", "Ti83": "O99 2.00, O95 2.00, O115 2.14, N71 2.05, N70 2.10, N67 2.10", "O93": "H121 0.97, H94 0.97", "O115": "C114 1.46, Ti79 2.13, Ti82 2.13, Ti83 2.14", "H121": "O93 0.97"}, "bader_charges_e": {"Ti79": 1.99, "Ti82": 1.99, "Ti83": 1.97, "O93": -1.18, "O115": -1.26, "H121": 0.59}, "work_function_eV": 3.86, "dipole_e_Å": 1.06, "other_bonds_since_the_reactants": "Ti79–O115 and Ti83–O115 formed"}, {"state": "the surface after the step", "is": "a minimum", "lengths_Å": {"Ti82–O115": 2.13}, "bonded_neighbours_Å": {"Ti79": "O90 1.97, O91 1.98, O115 2.13, N64 2.05, N66 2.11, N67 2.12", "Ti82": "O98 1.97, O92 1.97, O115 2.13, N69 2.05, N66 2.12, N70 2.12", "Ti83": "O95 1.98, O99 1.98, O115 2.13, N71 2.04, N67 2.11, N70 2.11", "O115": "C114 1.46, Ti83 2.13, Ti79 2.13, Ti82 2.13"}, "bader_charges_e": {"Ti79": 1.99, "Ti82": 1.99, "Ti83": 1.98, "O115": -1.26}, "work_function_eV": 3.44, "dipole_e_Å": 1.28, "other_bonds_since_the_reactants": "Ti79–O115 and Ti83–O115 formed"}, {"state": "the leaving gas", "is": "a molecule of H₂O", "lengths_Å": {"H121–O93": 0.96}, "bonded_neighbours_Å": {"O93": "H121 0.96, H94 0.96", "H121": "O93 0.96"}, "bader_charges_e": {"O93": -1.14, "H121": 0.57}, "homo_lumo_gap_eV": {"r²SCAN+rVV10": 7.22}}], "vibrations_at_its_top": {"method": "r²SCAN+rVV10, harmonic, with imaginary wavenumbers written as negative", "moving_atoms": "C2H7O3", "zero_point_energy_less_the_reactants_eV": -0.02, "wavenumbers_per_cm": [3839, 3112, 3098, 3043, 3022, 2979, 1661, 1498, 1474, 1469, 1417, 1379, 1341, 1289, 1154, 1130, 1102, 1062, 913, 789, 768, 733, 582, 475, 461, 431, 403, 342, 256, 234, 192, 153, 139, 55, 41, -111]}, "positions_Å": {"the saddle": "N64 -0.84 7.47 13.06; N66 1.75 5.98 13.11; N67 1.75 8.95 13.10; N69 4.30 4.49 13.07; N70 4.27 7.46 13.14; N71 4.30 10.44 13.07; Ti79 0.78 7.47 14.28; Ti82 3.44 5.93 14.47; Ti83 3.44 9.02 14.44; O90 -0.01 5.96 15.26; O91 0.00 8.98 15.27; O92 2.54 4.30 15.20; O93 2.83 8.62 16.36; H94 2.15 9.21 16.68; O95 2.51 10.64 15.21; O98 5.24 5.94 15.26; O99 5.24 8.98 15.25; C113 1.90 5.13 18.23; C114 3.16 5.60 17.52; O115 2.84 6.34 16.36; H116 1.34 4.47 17.58; H117 1.27 5.98 18.48; H118 2.16 4.60 19.15; H119 3.76 6.24 18.18; H120 3.78 4.74 17.24; H121 2.77 7.48 16.56", "the surface after the step": "N64 -0.87 7.47 13.07; N66 1.73 5.98 13.07; N67 1.73 8.95 13.06; N69 4.32 4.47 13.07; N70 4.30 7.46 13.06; N71 4.32 10.46 13.06; Ti79 0.80 7.46 14.26; Ti82 3.48 5.92 14.26; Ti83 3.48 9.02 14.23; O90 -0.01 5.97 15.26; O91 0.00 8.96 15.27; O92 2.58 4.47 15.26; O95 2.59 10.45 15.26; O98 5.17 5.98 15.27; O99 5.17 8.96 15.26; C113 2.17 6.52 17.65; C114 2.69 7.70 16.85; O115 2.59 7.48 15.42; H116 2.75 5.63 17.44; H117 1.13 6.32 17.41; H118 2.25 6.76 18.71; H119 2.12 8.61 17.06; H120 3.74 7.89 17.06"}}], "rates": {"about": "Rates are by transition-state theory, from each named method's energies on r²SCAN+rVV10's structures, with a value for each temperature. The spread is the range of the methods' logarithms. rev-vdW-DF2 and optB88-vdW are close kin, so their agreement shows little. Gases are ideal, with their translation, rigid rotation, symmetry number and spin. Calculated vibrations are r²SCAN+rVV10's harmonic ones, of the whole molecule and of the surface's light atoms that it engages. A small imaginary one counts as real, and any under 50 cm⁻¹ is raised to that. Every site is taken to cover 0.2 nm², to match the calculated one, to ignore its neighbours and to trap each molecule that strikes it while it's empty. Desorption follows from that by detailed balance. “At once” marks a constant over kT/h, about 10¹³ s⁻¹, where this theory fails and no spread is given. A reaction's rate is how fast an unreacted site is converted for good, if that were its only reaction. A product can fall back until its by-product leaves, or until a further step uses it up, which is assumed to take a second. Only the time that a site spends unreacted is counted, so a rate can exceed that step's. The rate includes the wait for a molecule, so it can't exceed the collisions, and methods that all reach that limit may still differ on the barrier. Tunnelling, other conformers and a weakly bound molecule's free gliding are left out, so the spread isn't the whole error. These are single steps on an ideal face, and not rates of growth.", "celsius": [150, 250, 350, 450], "gas_pressure_Pa": 10, "log10_collisions_with_a_site_per_second": [4.6, 4.5, 4.5, 4.5], "the_whole_molecule": {"vibrations": "calculated", "entropy_of_adsorption_J_per_mol_K_at_250_C_and_1_bar": -161, "desorption": {"log10_prefactor_per_second_at_250_C": 16.7, "arrhenius_activation_energy_eV_at_250_C": {"r²SCAN+rVV10": 0.7, "rev-vdW-DF2": 0.65, "optB88-vdW": 0.74}, "log10_rate_constant_per_second": {"r²SCAN+rVV10": [8.4, 10.0, 11.1, 11.8], "rev-vdW-DF2": [9.0, 10.5, 11.5, 12.2], "optB88-vdW": [7.9, 9.6, 10.7, 11.5], "spread": [1.1, 0.9, 0.8, 0.7]}}, "log10_share_of_sites_taken_if_it_did_not_react": {"r²SCAN+rVV10": [-3.8, -5.5, -6.6, -7.4], "rev-vdW-DF2": [-4.4, -5.9, -7.0, -7.7], "optB88-vdW": [-3.3, -5.1, -6.2, -7.1], "spread": [1.1, 0.8, 0.8, 0.6]}}, "reactions": [{"equation": "OH* + EtOH → OEt* + H₂O", "vibrations": "calculated", "over_its_transition_state_from_the_bound_molecule": {"log10_prefactor_per_second_at_250_C": 12.2, "arrhenius_activation_energy_eV_at_250_C": {"r²SCAN+rVV10": 2.26, "rev-vdW-DF2": 2.29, "optB88-vdW": 2.3}, "log10_rate_constant_per_second": {"r²SCAN+rVV10": [-14.7, -9.5, -6.1, -3.5], "rev-vdW-DF2": [-15.0, -9.8, -6.3, -3.7], "optB88-vdW": [-15.2, -10.0, -6.4, -3.8], "spread": [0.5, 0.5, 0.3, 0.3]}}, "log10_reverse_rate_constant_per_second": {"r²SCAN+rVV10": [-16.7, -11.2, -7.5, -4.7], "rev-vdW-DF2": [-16.8, -11.3, -7.6, -4.8], "optB88-vdW": [-17.2, -11.6, -7.8, -5.1], "spread": [0.5, 0.4, 0.3, 0.4]}, "desorption_of_its_by_product": {"log10_prefactor_per_second_at_250_C": 15.8, "arrhenius_activation_energy_eV_at_250_C": {"r²SCAN+rVV10": 0.57, "rev-vdW-DF2": 0.5, "optB88-vdW": 0.53}, "log10_rate_constant_per_second": {"r²SCAN+rVV10": [9.0, 10.3, 11.2, 11.8], "rev-vdW-DF2": [9.8, 11.0, 11.8, 12.3], "optB88-vdW": [9.4, 10.7, 11.5, 12.0], "spread": [0.8, 0.7, 0.6, 0.5]}}, "log10_chance_that_a_colliding_molecule_reacts_before_it_leaves": {"r²SCAN+rVV10": [-23.1, -19.5, -17.1, -15.3], "rev-vdW-DF2": [-24.0, -20.3, -17.8, -15.9], "optB88-vdW": [-23.1, -19.6, -17.1, -15.4], "spread": [0.9, 0.8, 0.7, 0.6]}, "log10_rate_per_site_per_second": {"r²SCAN+rVV10": [-18.5, -15.0, -12.6, -10.9], "rev-vdW-DF2": [-19.4, -15.8, -13.3, -11.4], "optB88-vdW": [-18.5, -15.0, -12.6, -10.9], "spread": [0.9, 0.8, 0.7, 0.5]}}]}, "run_times": ["placing of the adsorbate's starts, by geometry alone: 4 s on 4 vCPUs (AMD EPYC).", "relaxations with a learned potential, and not DFT, 2 runs (121 atoms): 2 to 29 s each on one shared H100.", "anneals by molecular dynamics, and relaxations with a learned potential, and not DFT, 2 runs (118 to 121 atoms): 17 to 53 s each on one shared H100.", "search for poses with the learned potential PET-MAD-S 1.6.0 and D3 (121 atoms): 1,703 s on 16 vCPUs (AMD EPYC).", "r²SCAN+rVV10 relaxation, with the learned potential PET-MAD choosing the steps, 10 runs (112 to 121 atoms): 161 to 882 s each on 16 vCPUs (AMD EPYC, Intel Xeon).", "r²SCAN+rVV10 single point, with a search for lower electronic states, 10 runs (112 to 121 atoms): 507 to 3,035 s each on 16 vCPUs (AMD EPYC, Intel Xeon).", "r²SCAN+rVV10 relaxation of a molecule in the DFT code, with the learned potential PET-MAD choosing the steps, 2 runs (3 to 9 atoms): 25 to 39 s each on 8 vCPUs (AMD EPYC, Intel Xeon).", "r²SCAN+rVV10 single point of a molecule in the DFT code, with a search for lower electronic states, 2 runs (3 to 9 atoms): 20 to 38 s each on 8 vCPUs (AMD EPYC, Intel Xeon).", "search for the step's paths with the learned potential PET-MAD and D3(BJ) (121 atoms): 6,120 s on 16 vCPUs (AMD EPYC).", "r²SCAN+rVV10 search for saddles and their ends in the DFT code, with the learned potential PET-MAD choosing the steps (121 atoms): 23,419 s on 16 vCPUs (AMD EPYC).", "rev-vdW-DF2 single point of a molecule in the DFT code, with a search for lower electronic states, 2 runs (3 to 9 atoms): 15 to 60 s each on 8 vCPUs (AMD EPYC, Intel Xeon).", "optB88-vdW single point of a molecule in the DFT code, with a search for lower electronic states, 2 runs (3 to 9 atoms): 16 to 45 s each on 8 vCPUs (AMD EPYC, Intel Xeon).", "RPBE single point of a molecule in the DFT code, with a search for lower electronic states, 2 runs (3 to 9 atoms): 8 to 36 s each on 8 vCPUs (AMD EPYC, Intel Xeon).", "rev-vdW-DF2 single point, with a search for lower electronic states, 2 runs (112 to 121 atoms): 263 to 425 s each on 16 vCPUs (AMD EPYC, Intel Xeon).", "optB88-vdW single point, with a search for lower electronic states, 2 runs (112 to 121 atoms): 258 to 400 s each on 16 vCPUs (AMD EPYC).", "RPBE single point, with a search for lower electronic states, 2 runs (112 to 121 atoms): 255 to 402 s each on 16 vCPUs (AMD EPYC).", "rev-vdW-DF2 single points on 5 structures in the DFT code, with a search for lower electronic states (121 atoms): 2,171 s on 16 vCPUs (AMD EPYC).", "optB88-vdW single points on 5 structures in the DFT code, with a search for lower electronic states (121 atoms): 1,973 s on 16 vCPUs (AMD EPYC).", "RPBE single points on 5 structures in the DFT code, with a search for lower electronic states (121 atoms): 2,613 s on 16 vCPUs (Intel Xeon).", "r²SCAN+rVV10 force constants by finite differences in the DFT code, 8 runs (112 to 121 atoms): 779 to 4,748 s each on 16 vCPUs (AMD EPYC, Intel Xeon).", "r²SCAN+rVV10 force constants by finite differences in the DFT code, 2 runs (3 to 9 atoms): 87 to 192 s each on 8 vCPUs (AMD EPYC, Intel Xeon)."]}